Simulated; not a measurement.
{"formula": "Rb2ReI2Cl4", "space_group": "C2/m", "property": "orbital make-up of the electronic states", "method": {"name": "r²SCAN+rVV10, with Löwdin's projections of the states", "program": "our DFT code", "known_error": "In our tests on 61 crystals, our DFT code and VASP agreed within 0.05 eV on a centre and 1 point on a share nine times in ten, but another choice of orbitals often changes a share by 10 to 60% of itself, and typically moves a centre by 0.1 eV, or by 0.3 for an early metal's d and 0.7 for a metal's p."}, "notes": ["Our DFT code projects the states on free atoms' orbitals, made orthogonal by Löwdin's method, and our own script averages over energy, so counts and shares are approximate.", "A shell's centre is the mean energy of the middle 80% of its filled states, over all its element's atoms, and its marks are the means around their 10% and 90% points. Its count includes its share of the bonds, so a formally empty shell has one too.", "Energies are from the valence-band top, and states are counted down to −12 eV, or −17 for Rb 4p, I 5p and Cl 3p. A shell may have gaps between its marks, so its centre is a mean and needn't be a level. Weight in a distant band can pull a mark far out, and the centre too.", "The shares of the highest filled and the lowest empty state are means over any states that are degenerate with them. Those within 0.3 eV can differ, since a flatter band nearby can outweigh that state.", "The rest of the states lies in shells that aren't named, such as most elements' outer s, or in no orbital, as between the atoms. Most metals' empty p shells aren't projected on, so their neighbours' counts and shares take in part of that weight.", "These states are calculated without spin–orbit coupling, which would split I 5p, Rb 4p and Re 5d.", "The remaining notes are on the crystal's structure and ground state.", "Without a U, the gap in r²SCAN+rVV10 of a compound with moments on an open d shell can be several times too narrow.", "With spin–orbit coupling a gap in r²SCAN+rVV10 is usually too narrow, so it needn't be nearer the real one than the gap without.", "The magnetic orders were compared without spin–orbit coupling, which is strong on Re, and can change which is lowest.", "r²SCAN+rVV10 can choose the wrong magnetic order, or give one to a crystal that really has none."], "values": {"filled_shells": {"Rb 4p": {"electrons_per_atom": 6.0, "centre_eV": -9.87, "lower_mark_eV": -9.9, "upper_mark_eV": -9.8}, "Re 5d": {"electrons_per_atom": 5.2, "centre_eV": -2.78, "lower_mark_eV": -4.7, "upper_mark_eV": -0.1}, "I 5p": {"electrons_per_atom": 5.4, "centre_eV": -1.42, "lower_mark_eV": -3.6, "upper_mark_eV": -0.5}, "Cl 3p": {"electrons_per_atom": 5.5, "centre_eV": -2.82, "lower_mark_eV": -4.6, "upper_mark_eV": -1.0}}, "shares_within_0.3_eV_of_the_valence_band_top_percent": {"Re 5d": 48, "I 5p": 26, "Cl 3p": 24, "the rest": 3}, "shares_within_0.3_eV_of_the_conduction_band_bottom_percent": {"Re 5d": 76, "Cl 3p": 14, "I 5p": 6, "the rest": 4}, "shares_of_the_highest_filled_state_percent": {"I 5p": 43, "Re 5d": 39, "Cl 3p": 16, "the rest": 1}, "shares_of_the_lowest_empty_state_percent": {"Re 5d": 77, "Cl 3p": 11, "I 5p": 6, "the rest": 6}}, "structure": {"cell": {"a": 12.597, "b": 7.423, "c": 7.539, "beta": 125.71}, "sites": [["Rb", "4i", 0.2526, 0, 0.778], ["Re", "2a", 0, 0, 0], ["I", "4i", 0.2653, 0, 0.303], ["Cl", "8j", 0.0195, 0.2253, 0.7986]], "relaxed_in": "r²SCAN+rVV10", "starting_structure": "a calculated one, made by putting other elements into a structure from the Materials Project or the Crystallography Open Database and relaxing it with the learned potential PET-OMat"}, "ground_state": {"method": "r²SCAN+rVV10", "program": "our DFT code", "energy_above_hull_meV_per_atom": 22, "magnetic_order": "antiferromagnetic"}, "notes_on_the_results": {"notes": ["The highest energy at which Rb 4p holds most of the states is −9.77 eV, and the next band begins 4.30 eV above that."]}, "run_times": {"this_property": ["Our DFT code, r²SCAN+rVV10 single point with density of states (18 atoms, 48 k-points, 384-point k-mesh for the density of states, spin-polarised): 1.7 min on 16 vCPUs (Intel Xeon)."]}}